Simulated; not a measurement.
{"formula": "LaPd4Bi4", "space_group": "I4/m", "property": "optical response and colour of a metal", "method": {"name": "r²SCAN+rVV10", "program": "dft", "known_error": "In our tests on 21 metals, its reflectance near 633 nm missed the measured one by 4 percentage points in the median, but by 19 to 28 in copper, TiN and AuAl₂, and in an earlier test by 38 in VN."}, "notes": ["The spectrum is that of independent particles, without local fields or spin–orbit coupling. The free electrons' damping isn't calculated, but taken as 0.1 eV. The transitions between bands are smeared by 0.1 eV, and their lifetimes, which would smooth peaks and dips, are left out.", "A reflectance is a flat surface's at normal incidence, and the colour is that of its mirror reflection in daylight. They and ε are means over polarisations. The film is free-standing and has that mean ε, and the sunlight is AM1.5G. The sphere is far smaller than the wavelength, and a value for a range is a mean over photon energy.", "r²SCAN+rVV10 misplaces the f levels of La, so the transitions from or to them are unreliable.", "The lowest plasmon is taken as the first energy at which ε₁ rises through zero with an ε₂ under 2, or under 5 if that zero is sharp. The strongest peak of energy loss can lie far higher. Over 8 eV ε₁ often grazes zero, so the plasmon can be many eV wide, and another zero could have counted. Its energy hasn't been tested against measurement."], "values": {"unscreened_plasma_energy_of_free_electrons_eV": 3.22, "least_unscreened_plasma_energy_over_polarisations_eV": 2.75, "polarisation_of_plasmon_and_onset": "along c", "lowest_plasmon_eV": 10.79, "interband_onset_eV": null, "reflectance_percent": {"450 nm": 49, "550 nm": 50, "633 nm": 53, "650 nm": 53}, "permittivity_at_633_nm": {"ε1": -0.39, "ε2": 17}, "interband_ε2": {"0.5 eV": 67, "0.75 eV": 39, "1 eV": 27, "1.25 eV": 29, "1.5 eV": 24, "2 eV": 17, "3 eV": 14, "5 eV": 7.8}, "plasmonic_quality_−ε1/ε2_at_633_nm": 0.02, "colour_CIELAB": {"L*": 77, "a*": 1, "b*": 1, "C*": 2}, "sunlight_absorbed_by_an_opaque_piece_percent": 44, "daylight_through_a_10_nm_film_percent": 27, "width_of_hyperbolic_range_eV": 0.0, "absorption_of_a_small_sphere_in_water_um2_per_um3": {"400 to 700 nm": 16, "700 to 1350 nm": 5.3}, "mean_interband_ε2_from_800_to_2500_nm": 34}, "structure": {"cell": {"a": 9.819, "c": 4.647}, "sites": [["La", "2a", 0, 0, 0], ["Pd", "8h", 0.3051, 0.4302, 0], ["Bi", "8h", 0.1523, 0.6618, 0]], "relaxed_in": "r²SCAN+rVV10", "starting_structure": "a calculated one from the Alexandria database"}, "ground_state": {"method": "r²SCAN+rVV10", "program": "dft", "energy_above_hull_meV_per_atom": 95, "magnetic_order": "none"}, "notes_on_the_results": {"notes": ["The free electrons' plasma energy is 3.22 eV (2.8 across c and 4.0 along c). The plasmon is given for light polarised along c, where the crystal conducts best. That polarisation's ε₁ first rises through zero at 3.27 eV, but with an ε₂ of 9.7 that is too damped to count as a plasmon. The lowest zero that is sharp, or has little loss, is the plasmon at 10.79 eV.", "For light polarised along c, the ε₂ of the transitions between bands is already over 1 at 0.3 eV, the lowest energy that is looked at, so no onset is given. A clear window, in which it stays under 1 just above the plasmon, is looked for only where the plasmon lies under 5 eV.", "At 633 nm, by axis, ε is 3.5 + 17i across c and −8.2 + 18i along c. Depending on the polarisation, it reflects 48% across c and 62% along c, a contrast of 15 points by the unrounded values.", "The absorption of a small sphere of it in water has no strong, clear peak between 0.5 and 5 eV, but rises to 69 μm² per μm³ by 5 eV. The sphere's plasmon needs ε₁ near −3.5 and a small ε₂.", "From 0.87 eV to 3.01 eV, ε₁ is negative for one polarisation and positive for another, and that is the widest of several such stretches. But to count as hyperbolic it has to be larger in size than ε₂ in both, and no such range is 0.05 eV wide. Within that stretch it comes nearest at 2.24 eV, where ε is 5.9 + 17i across c and −5.4 + 12i along c."]}, "run_times": {"this_property": ["r²SCAN+rVV10 single point with independent-particle optics (9 atoms, 320 k-points, 80-point k-mesh for the optics, 167 bands, k·p interpolation between the k-points): 94 s on 4 vCPUs (AMD EPYC)."]}}